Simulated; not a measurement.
{"formula": "BaCa14Y", "space_group": "Amm2", "property": "a calculation that gave no result", "of": {"calculation": "Bader's analysis"}, "method": {"name": "Bader's analysis, for the crystal as relaxed in r²SCAN", "program": "dft"}, "notes": ["The remaining notes are on the crystal's structure and ground state.", "r²SCAN can give a metal moments that are too large, or that the real one lacks, and can choose the wrong order."], "caution": "The crystal's structure or ground state is in some doubt; see the notes after the results.", "structure": {"cell": {"a": 12.915, "b": 7.893, "c": 13.656}, "sites": [["Ba", "2a", 0, 0, 0], ["Ca", "2b", 0.5, 0, 0.1684], ["Ca", "2b", 0.5, 0, 0.6669], ["Ca", "4c", 0.2437, 0, 0.3352], ["Ca", "4c", 0.2538, 0, 0.8323], ["Ca", "4d", 0, 0.2487, 0.7499], ["Ca", "4e", 0.5, 0.2475, 0.4164], ["Ca", "8f", 0.2503, 0.2452, 0.5834], ["Y", "2a", 0, 0, 0.5003]], "relaxed_in": "r²SCAN", "starting_structure": "a calculated one from the Alexandria database"}, "ground_state": {"method": "r²SCAN", "program": "dft", "energy_above_hull_meV_per_atom": 36, "magnetic_order": "ferromagnetic", "kind_of_order_is_decided_in_this_method": false}, "notes_on_the_results": {"notes": ["The DFT code has no result, since this run didn't finish.", "The remaining notes are on the crystal's structure and ground state.", "The magnetic order is undecided, since the runs disagree on how the lowest states rank.", "In its magnetic order, a distortion shifts atoms by up to 0.02 Å, which is averaged out in the structure that is given."]}, "run_times": {"this_calculation": ["r²SCAN single point with Bader charges, with its SCF unconverged, 2 runs (64 atoms, 60 k-points, spin-polarised): 2.1 to 4.6 h each on 32 vCPUs (Intel Xeon).", "r²SCAN single point with Bader charges, out of memory (64 atoms, 60 k-points, spin-polarised): 3 s on 32 vCPUs (Intel Xeon).", "Together these used 215 vCPU-hours."]}}